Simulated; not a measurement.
{"title": "On δ-ZnCl₂(100), one Zn atom takes 1 PEt₃", "sort": "ligand addition", "process": "A model of a step in thermal atomic layer etching. Materials and reagents are varied systematically, so this pair needn't be a known or workable etch.", "surface": "δ-ZnCl₂(100). The reacting atom is one of the top Zn atoms, chosen for its low coordination. It starts with 4 Cl as neighbours, of which no Cl is terminal.", "notation": "Each energy is that of its equation's right side less the left, so it's negative where energy is released. What isn't in square brackets is a gas. PEt₃ is triethylphosphine.", "series": [{"series": "On chlorides, heavier halides and chlorinated surfaces, a metal atom takes 1 PEt₃", "what_changes": "the surface", "here": "δ-ZnCl₂(100)"}, {"series": "On δ-ZnCl₂(100), one Zn atom takes 1 of a neutral base", "what_changes": "the ligand", "here": "PEt₃"}, {"series": "On δ-ZnCl₂(100), one Zn atom takes one PEt₃ after another", "what_changes": "their number", "here": 1}], "method": {"slab": "The slab was cut from the crystal, at r²SCAN+rVV10's lattice, as a stoichiometric and nonpolar one whose ending the learned potential PET-MAD chose. Both its sides were relaxed in r²SCAN+rVV10 before its lowest atoms were held. For this record DFT relaxed all but the 25 held atoms of the slab's 72 (Zn₂₄Cl₄₈), in a periodic cell of 14.26 by 14.26 Å at 64° (1.82 nm²) that is 30 Å high.", "dft": "Plane-wave PAW DFT in our DFT code, with a cutoff of 570 eV (around which the plane waves fade out), the Γ point alone, Gaussian smearing of 0.02 eV and a dipole correction. Each gas is one molecule in a box, at the same cutoff. Structures were converged on r²SCAN+rVV10's own forces, to 0.03 eV/Å unless a doubt says otherwise, by our optimiser, in which a learned potential only chooses the next point. Each energy is then a single point with a search for lower electronic states, magnetic ones included. The values in HSE06-D3(BJ), rev-vdW-DF2, RPBE and ωB97M-V are such single points on r²SCAN+rVV10's structures, and not those methods' own minima or saddles. RPBE has no dispersion term, so can put a state that dispersion binds, as it does a large adsorbed molecule, far too high.", "search": "Each changed surface was searched with the potential PET-MAD-S 1.6, learned from r²SCAN without spin, with D3(BJ) added, in 144 to 960 relaxations from random starts, short hot dynamics, ligands placed anew and hops of anions. Only forms in which every ligand is whole and bonded to the reacting atom, and no other metal atom has moved by over 1.6 Å, were counted. Those counts include a deeper search, from new starts and with more moves of anions, for the surface without its Zn atom and 2 Cl. The vacancy was also searched without the limit on moves. Molecules' shapes and spins were searched with the learned potential OrbMol-v2. DFT relaxed the lowest one or few of each, and its own lowest is given. A lower form may exist.", "crystal": "The bulk crystal is ZnCl₂ in the space group Pna2_1, relaxed in r²SCAN+rVV10, with a 4×3×4 mesh of k-points."}, "known_errors": ["This sort of step hasn't been checked against measurements on surfaces.", "A search with twice the effort and another seed led DFT to a form of one of the changed surfaces over 0.1 eV lower in 11 of 46 repeated cases (by up to 1.33 eV). Those repeats were made without any deeper search. On halides, slabs with 1.5 to 2.1 times the atoms changed 12 cases' energies by 0.076 eV on average (2.1% of their mean size), and by at most 0.22. VASP, on the same structures and where it found the same total moments, changed 26 cases' energies by 0.035 eV on average (1.3% of their mean size), and by at most 0.18. A finer k-mesh changed 24 cases' energies by 0.007 eV on average (0.2% of their mean size), and by at most 0.08.", "With two or more ligands on the atom, one search alone can miss a far lower form. ", "Molecules and crystals passed our check of the changes between like cases, against measured or tabulated enthalpies, which include the vibrations that these energies lack. r²SCAN+rVV10's mean errors, with their shares of the enthalpies' mean size, were 0.17 eV (5%) for 19 sublimations of halides, 0.10 eV (9%) for 13 gaseous dimers and adducts, 0.31 eV (33%) for 9 gas reactions that each exchange two to four F for Cl (half of it from InF₃ alone) and 0.33 eV (35%) for 4 reactions that form gaseous acetylacetonates. In the first two groups its values mostly lie above the enthalpies. On r²SCAN+rVV10's structures the four shares were 4, 8, 50 and 52% in HSE06-D3(BJ); 11, 10, 39 and 46% in rev-vdW-DF2; 43, 42, 41 and 53% in RPBE; 4, 5, 35 and 24% in ωB97M-V.", "Energies are electronic ones, extrapolated to no smearing, with no zero-point, thermal or entropy terms and no spin–orbit coupling. They hold for this slab and coverage, and the slab's size wasn't varied for this case.", "These are differences between minima. No barrier was calculated, nor any decomposition of the ligands, and each gas is the one written molecule, though some would condense or form larger ones."], "values": [{"quantity": "energy to take up the last ligand", "definition": "[the starting surface] + PEt₃ → [the surface with 1 PEt₃ on its Zn atom]", "eV": {"r²SCAN+rVV10": -1.29, "HSE06-D3(BJ)": -1.35, "rev-vdW-DF2": -1.17, "RPBE": -0.13, "ωB97M-V": -1.29}, "agreement": "The 4 methods with dispersion agree on the sign, and span 0.18 eV, or 14% of r²SCAN+rVV10's value. RPBE, without dispersion, has the same sign as r²SCAN+rVV10."}, {"quantity": "energy for the atom to leave with its ligands", "definition": "[the surface with 1 PEt₃ on its Zn atom] → [the surface without its Zn atom and 2 Cl] + ZnCl₂(PEt₃)", "eV": {"r²SCAN+rVV10": 2.57, "HSE06-D3(BJ)": 2.69, "rev-vdW-DF2": 2.3, "RPBE": 0.51, "ωB97M-V": 2.64}, "agreement": "The 4 methods with dispersion agree on the sign, and span 0.39 eV, or 15% of r²SCAN+rVV10's value. RPBE, without dispersion, has the same sign as r²SCAN+rVV10."}, {"quantity": "energy for the atom to leave as its plain halide", "definition": "[the starting surface] → [the surface without its Zn atom and 2 Cl] + ZnCl₂", "eV": {"r²SCAN+rVV10": 2.59, "HSE06-D3(BJ)": 2.62, "rev-vdW-DF2": 2.22, "RPBE": 1.17, "ωB97M-V": 2.52}, "agreement": "The 4 methods with dispersion agree on the sign, and span 0.40 eV, or 15% of r²SCAN+rVV10's value. RPBE, without dispersion, has the same sign as r²SCAN+rVV10."}, {"quantity": "energy of the whole removal from this site", "definition": "[the starting surface] + PEt₃ → [the surface without its Zn atom and 2 Cl] + ZnCl₂(PEt₃)", "eV": {"r²SCAN+rVV10": 1.28, "HSE06-D3(BJ)": 1.34, "rev-vdW-DF2": 1.13, "RPBE": 0.38, "ωB97M-V": 1.36}, "agreement": "The 4 methods with dispersion agree on the sign, and span 0.23 eV, or 18% of r²SCAN+rVV10's value. RPBE, without dispersion, has the same sign as r²SCAN+rVV10."}, {"quantity": "energy of the vacancy's healing", "definition": "[the surface without its Zn atom and 2 Cl] → [the surface without its Zn atom and 2 Cl, with its other metal atoms free to change sites]", "eV": {"r²SCAN+rVV10": -0.78, "HSE06-D3(BJ)": -0.8, "rev-vdW-DF2": -0.72, "RPBE": -0.49, "ωB97M-V": -0.75}, "agreement": "The 4 methods with dispersion agree on the sign, and span 0.08 eV, or 10% of r²SCAN+rVV10's value. RPBE, without dispersion, has the same sign as r²SCAN+rVV10."}, {"quantity": "energy of the whole removal from the bulk crystal", "definition": "[one Zn atom's share of the bulk crystal] + PEt₃ → ZnCl₂(PEt₃)", "eV": {"r²SCAN+rVV10": 0.31, "HSE06-D3(BJ)": 0.34, "rev-vdW-DF2": 0.21, "RPBE": -0.35, "ωB97M-V": 0.4}, "agreement": "The 4 methods with dispersion agree on the sign, and span 0.19 eV, or 61% of r²SCAN+rVV10's value. RPBE, without dispersion, has the opposite sign to r²SCAN+rVV10."}], "notes": ["The energies of leaving and removal are to the vacancy at the atom's own site. Adding the energy of healing gives them once its neighbours have moved."], "states": {"about": "All of these are r²SCAN+rVV10's, unless a key names another method. An atom's number is its place in the cell, and a bonded neighbour is any atom within about 1.3 times the sum of the covalent radii. A slab's gap and edges are those of the whole thin slab at its k-points, surface states and underside included, so they aren't the material's own. Where a molecule has no bound empty level, its LUMO is a state of its box. The dipole is the whole cell's, and is positive where its positive end is on top. Numbers differ from state to state. Positions are those of the reacting atom, its ligands and their bonded neighbours, or of the atoms around a vacancy, with the vacuum along +z.", "each": [{"state": "the starting surface", "formula": "Zn₂₄Cl₄₈", "bonded_neighbours_Å": {"Zn21": "Cl45 2.27, Cl48 2.27, Cl63 2.29, Cl62 2.31"}, "bonds_that_tie_it_to_the_surface_Å": {"Zn21": [2.27, 2.27, 2.29, 2.31]}, "bader_charges_e": {"Zn21": 1.19}, "gap_eV": {"r²SCAN+rVV10": 3.82, "HSE06-D3(BJ)": 4.74}, "band_edges_from_the_vacuum_eV": {"r²SCAN+rVV10": {"highest_filled": -7.2, "lowest_empty": -3.38}, "HSE06-D3(BJ)": {"highest_filled": -7.83, "lowest_empty": -3.09}}, "dipole_e_Å": 0.49, "positions_Å": "Zn21 11.65 11.70 14.50; Cl45 13.78 12.43 14.23; Cl48 10.77 11.55 12.42; Cl62 10.35 13.33 15.52; Cl63 11.75 9.76 15.71"}, {"state": "the surface with 1 PEt₃ on its Zn atom", "formula": "Zn₂₄PC₆H₁₅Cl₄₈", "other_starts_relaxed_by_dft_lie_higher_by_eV": [0.07, 0.15], "bonded_neighbours_Å": {"Zn21": "P73 2.39, Cl45 2.40, Cl48 2.42, Cl63 2.47, Cl62 2.50"}, "bonds_that_tie_it_to_the_surface_Å": {"Zn21": [2.4, 2.42, 2.47, 2.5]}, "ligands'_bonds_to_metal_atoms_Å": ["PEt₃: P73–Zn21 2.39"], "rise_from_its_starting_place_Å": 0.66, "bader_charges_e": {"Zn21": 1.09, "P73": 1.67, "sum over the ligands": 0.31}, "gap_eV": {"r²SCAN+rVV10": 3.8, "HSE06-D3(BJ)": 4.62}, "band_edges_from_the_vacuum_eV": {"r²SCAN+rVV10": {"highest_filled": -6.26, "lowest_empty": -2.47}, "HSE06-D3(BJ)": {"highest_filled": -6.8, "lowest_empty": -2.18}}, "dipole_e_Å": 1.4, "positions_Å": "Zn21 11.84 11.87 15.16; Cl45 13.91 12.37 14.05; Cl48 10.86 11.73 12.95; Cl62 10.17 13.63 15.73; Cl63 11.51 9.48 15.72; P73 12.77 12.20 17.34; C74 13.82 13.69 17.39; C75 14.58 13.94 18.69; C76 11.53 12.41 18.67; C77 10.45 11.34 18.67; C78 13.82 10.81 17.91; C79 14.95 10.47 16.95; H80 14.51 13.61 16.55; H81 13.15 14.53 17.16; H82 15.30 13.15 18.89; H83 15.13 14.88 18.62; H84 13.91 14.02 19.55; H85 12.06 12.43 19.63; H86 11.09 13.40 18.52; H87 9.75 11.51 19.49; H88 10.86 10.34 18.79; H89 9.88 11.36 17.74; H90 14.20 11.08 18.90; H91 13.15 9.95 18.04; H92 15.61 11.32 16.78; H93 15.54 9.64 17.34; H94 14.56 10.16 15.98"}, {"state": "PEt₃", "formula": "PC₆H₁₅", "other_starts_relaxed_by_dft_lie_higher_by_eV": [0.1], "bader_charges_e": {"P1": 1.51}}, {"state": "the surface without its Zn atom and 2 Cl", "formula": "Zn₂₃Cl₄₆", "other_starts_relaxed_by_dft_lie_higher_by_eV": [0.04, 0.05, 0.1, 0.15, 0.31], "bonded_neighbours_Å": {"Cl47": "Zn15 2.44, Zn20 2.44, Zn19 2.46", "Cl44": "Zn15 2.26, Zn16 2.30", "Zn15": "Cl40 2.25, Cl41 2.26, Cl44 2.26, Cl47 2.44", "Zn19": "Cl57 2.24, Cl51 2.25, Cl55 2.25, Cl47 2.46", "Zn16": "Cl39 2.25, Cl60 2.26, Cl44 2.30, Cl59 2.32", "Zn11": "Cl38 2.26, Cl45 2.29, Cl58 2.29, Cl35 2.30", "Cl60": "Zn16 2.26, Zn9 2.28", "Zn9": "Cl33 2.26, Cl60 2.28, Cl42 2.30, Cl56 2.31"}, "gap_eV": {"r²SCAN+rVV10": 3.77, "HSE06-D3(BJ)": 4.7}, "dipole_e_Å": 0.41, "positions_Å": "Zn9 18.07 11.44 13.93; Zn11 4.97 19.63 13.51; Zn15 12.40 14.30 13.36; Zn16 15.79 14.43 14.36; Zn19 8.75 14.84 13.84; Cl44 13.97 13.02 14.37; Cl47 10.38 13.01 13.81; Cl60 17.35 13.09 15.32"}, {"state": "ZnCl₂(PEt₃)", "formula": "ZnPC₆H₁₅Cl₂", "other_starts_relaxed_by_dft_lie_higher_by_eV": [0.09], "bonded_neighbours_Å": {"Zn1": "Cl2 2.14, Cl3 2.15, P4 2.34"}, "bader_charges_e": {"Zn1": 0.99, "Cl2": -0.65, "Cl3": -0.66, "P4": 1.68}, "homo_lumo_gap_eV": {"r²SCAN+rVV10": 5.0, "HSE06-D3(BJ)": 5.8}, "positions_Å": "Zn1 7.92 7.97 11.81; Cl2 9.35 6.62 12.65; Cl3 5.86 8.43 12.25; P4 8.58 9.38 10.06; C5 10.37 9.42 9.70; C6 10.90 8.07 9.25; C7 7.74 8.94 8.50; C8 8.06 9.83 7.30; C9 8.09 11.09 10.43; C10 8.61 11.56 11.79; H11 10.86 9.73 10.62; H12 10.57 10.20 8.96; H13 11.98 8.11 9.11; H14 10.69 7.30 9.99; H15 10.46 7.76 8.30; H16 7.98 7.90 8.29; H17 6.67 8.96 8.73; H18 7.79 10.87 7.48; H19 7.51 9.49 6.42; H20 9.13 9.80 7.05; H21 8.42 11.75 9.63; H22 6.99 11.09 10.43; H23 8.23 10.93 12.59; H24 9.70 11.56 11.83; H25 8.27 12.58 11.99"}, {"state": "ZnCl₂", "formula": "ZnCl₂", "bonded_neighbours_Å": {"Zn1": "Cl3 2.05, Cl2 2.05"}, "bader_charges_e": {"Zn1": 1.09, "Cl3": -0.55}}, {"state": "the surface without its Zn atom and 2 Cl, with its other metal atoms free to change sites", "formula": "Zn₂₃Cl₄₆", "other_starts_relaxed_by_dft_lie_higher_by_eV": [0.44, 0.49], "bonded_neighbours_Å": {"Zn15": "Cl60 2.26, Cl59 2.27, Cl39 2.27, Cl40 2.28", "Cl60": "Zn20 2.25, Zn15 2.26", "Cl59": "Zn15 2.27, Zn19 2.27", "Zn20": "Cl60 2.25, Cl47 2.27, Cl49 2.27, Cl46 2.28", "Zn11": "Cl43 2.25, Cl45 2.27, Cl52 2.28, Cl56 2.31", "Cl45": "Zn10 2.27, Zn11 2.27", "Zn14": "Cl48 2.27, Cl38 2.28, Cl61 2.30, Cl58 2.31", "Zn10": "Cl51 2.25, Cl32 2.26, Cl45 2.27, Cl33 2.27"}, "gap_eV": {"r²SCAN+rVV10": 3.81, "HSE06-D3(BJ)": 4.74}, "dipole_e_Å": 0.57}]}, "run_times": ["r²SCAN+rVV10 relaxation in our DFT code, with the learned potential PET-MAD choosing the steps, 14 runs (69 to 94 atoms): 26 to 131 s each on 16 vCPUs (AMD EPYC, Intel Xeon).", "r²SCAN+rVV10 single point in our DFT code, with a search for lower electronic states, 14 runs (69 to 94 atoms): 45 to 130 s each on 16 vCPUs (AMD EPYC, AMD EPYC 9755, Intel Xeon, Intel Xeon 6975P-C).", "search for low forms with the learned potential PET-MAD and D3(BJ), 5 runs (69 to 94 atoms): 758 to 3,080 s each on 16 vCPUs (AMD EPYC, Intel Xeon).", "search for low forms with the learned potential PET-MAD and D3(BJ) (72 atoms): 1,075 s on 32 vCPUs (AMD EPYC).", "rev-vdW-DF2 single point in our DFT code, with a search for lower electronic states, 4 runs (69 to 94 atoms): 39 to 105 s each on 16 vCPUs (AMD EPYC, AMD EPYC 9755, Intel Xeon).", "RPBE single point in our DFT code, with a search for lower electronic states, 4 runs (69 to 94 atoms): 20 to 75 s each on 16 vCPUs (AMD EPYC, AMD EPYC 9755, Intel Xeon).", "HSE06-D3(BJ) single point in our DFT code, with a search for lower electronic states, 2 runs (72 to 94 atoms): 16 to 17 s each on one H100.", "ωB97M-V single point in our DFT code, with a search for lower electronic states, 2 runs (69 to 72 atoms): 34 to 36 s each on one H200.", "ωB97M-V single point in our DFT code, with a search for lower electronic states (94 atoms): 41 s on one H100.", "search for a molecule's low forms with the learned potential OrbMol-v2, 3 runs (3 to 25 atoms): 17 to 73 s each on 8 vCPUs (AMD EPYC, Intel Xeon).", "r²SCAN+rVV10 relaxation of a molecule in our DFT code, with the learned potential OrbMol-v2 choosing the steps, 5 runs (3 to 25 atoms): 16 to 123 s each on 16 vCPUs (AMD EPYC, Intel Xeon).", "r²SCAN+rVV10 single point of a molecule in our DFT code, with a search for lower electronic states, 3 runs (3 to 22 atoms): 41 to 63 s each on 8 vCPUs (AMD EPYC).", "rev-vdW-DF2 single point of a molecule in our DFT code, with a search for lower electronic states, 2 runs (3 to 22 atoms): 23 to 40 s each on 8 vCPUs (AMD EPYC).", "RPBE single point of a molecule in our DFT code, with a search for lower electronic states, 2 runs (3 to 22 atoms): 10 to 18 s each on 8 vCPUs (AMD EPYC).", "HSE06-D3(BJ) single point of a molecule in our DFT code, with a search for lower electronic states (22 atoms): 15 s on one H200.", "ωB97M-V single point of a molecule in our DFT code, with a search for lower electronic states (22 atoms): 21 s on one H200.", "HSE06-D3(BJ) single point in our DFT code, with a search for lower electronic states (69 atoms): 200 s on 16 vCPUs (AMD EPYC).", "ωB97M-V single point in our DFT code, with a search for lower electronic states (69 atoms): 724 s on 16 vCPUs (AMD EPYC).", "r²SCAN+rVV10 single point of a molecule in our DFT code, with a search for lower electronic states, 2 runs (25 atoms): 57 to 63 s each on 16 vCPUs (AMD EPYC, Intel Xeon).", "rev-vdW-DF2 single point of a molecule in our DFT code, with a search for lower electronic states (25 atoms): 81 s on 16 vCPUs (Intel Xeon Platinum 8259CL).", "RPBE single point of a molecule in our DFT code, with a search for lower electronic states (25 atoms): 24 s on 16 vCPUs (Intel Xeon).", "HSE06-D3(BJ) single point of a molecule in our DFT code, with a search for lower electronic states (25 atoms): 277 s on 16 vCPUs (Intel Xeon).", "ωB97M-V single point of a molecule in our DFT code, with a search for lower electronic states (25 atoms): 391 s on 16 vCPUs (Intel Xeon).", "HSE06-D3(BJ) single point of a molecule in our DFT code, with a search for lower electronic states (3 atoms): 24 s on 8 vCPUs (AMD EPYC).", "ωB97M-V single point of a molecule in our DFT code, with a search for lower electronic states (3 atoms): 72 s on 8 vCPUs (AMD EPYC).", "HSE06-D3(BJ) single point in our DFT code, with a search for lower electronic states (69 atoms): 14 s on one H200.", "r²SCAN+rVV10 single point of the bulk crystal in our DFT code, with a search for lower electronic states (12 atoms): 8 s on 16 vCPUs (AMD EPYC).", "rev-vdW-DF2 single point of the bulk crystal in our DFT code, with a search for lower electronic states (12 atoms): 7 s on 16 vCPUs (AMD EPYC).", "RPBE single point of the bulk crystal in our DFT code, with a search for lower electronic states (12 atoms): 6 s on 16 vCPUs (AMD EPYC).", "HSE06-D3(BJ) single point of the bulk crystal in our DFT code, with a search for lower electronic states (12 atoms): 15 s on one H200.", "ωB97M-V single point of the bulk crystal in our DFT code, with a search for lower electronic states (12 atoms): 20 s on one H200."]}